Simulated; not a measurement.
{"formula": "ErY3S6", "space_group": "R-3", "property": "effective masses", "method": {"name": "r²SCAN+rVV10 without spin–orbit coupling or phonons, as the bare bands' conductivity masses, averaged over each edge's carriers at 300 K", "program": "Our DFT code and BoltzTraP2 26.3.1", "known_error": "We have no test with 4f electrons in the core, and in our tests against HSE06 with spin–orbit coupling, r²SCAN's mean masses were 8% off for the electrons of 12 semiconductors and 13% off for the holes of nine, which were mostly too light."}, "notes": ["A carrier's mass is the harmonic mean over directions.", "The distance to the next band is the least at one k-point, among the states within 0.1 eV of the edge.", "Real 4f levels, which are left out, can lie within the gap, and then take the place of a band edge.", "Spin–orbit coupling splits a degenerate valence top, and can make the holes' density-of-states mass lighter.", "Coordinates of k are in the reciprocal axes of the conventional cell.", "The remaining notes are on the crystal's structure and ground state.", "Er is calculated as trivalent, with its 4f electrons held in the core, so their moment and levels are left out. Its PAW file is pslibrary's, regenerated with an added f projector that was set by agreement with VASP.", "The gap in r²SCAN+rVV10 is usually too narrow, but the 4f levels that are left out, above all Pr's and Tb's, can really lie inside a wide gap, and make the real one narrower still."], "caution": "The crystal's structure or ground state is in some doubt; see the notes after the results.", "values": {"electron_mass_mₑ": 1.7, "electron_masses_by_direction_mₑ": {"in the ab plane": 2.7, "along c": 1.0}, "electron_density_of_states_mass_mₑ": 4.6, "effective_density_of_conduction_states_at_300_K_per_cm3": 2.5e+20, "conduction_bottom_at": "near k = (0.39, −0.22, 0.11)", "distance_to_the_next_conduction_band_eV": 0.0, "hole_mass_mₑ": 1.2, "hole_masses_by_direction_mₑ": {"in the ab plane": 1.0, "along c": 1.7}, "hole_density_of_states_mass_mₑ": 1.9, "effective_density_of_valence_states_at_300_K_per_cm3": 6.4e+19, "valence_top_at": "Γ", "distance_to_the_next_valence_band_eV": 0.0}, "structure": {"cell": {"a": 11.376, "c": 13.532}, "sites": [["Er", "3a", 0, 0, 0], ["Er", "3b", 0, 0, 0.5], ["Y", "18f", 0.0501, 0.2706, 0.2025], ["S", "18f", 0.0193, 0.2109, 0.3973], ["S", "18f", 0.0311, 0.1933, 0.8761]], "relaxed_in": "r²SCAN+rVV10", "starting_structure": "a calculated one from the Alexandria database"}, "ground_state": {"method": "r²SCAN+rVV10", "program": "our DFT code", "energy_above_hull_meV_per_atom": 36, "magnetic_order_without_4f_moments": "none"}, "notes_on_the_results": {"notes": ["Two bands meet at the valence top, to within 5 meV.", "The remaining notes are on the crystal's structure and ground state.", "Another structure of this formula, one built by analogy with a form of CeY₃S₆, in space group P2_1/m, lies 16 meV per atom below the crystal."]}, "run_times": {"this_property": ["Our DFT code, r²SCAN+rVV10 single point with band energies, 6 runs (20 atoms, 3×3×3 k-mesh): from 8 s (bands at 20 k-points) to 1.8 min (bands at 320 k-points) on 16 vCPUs (Intel Xeon), summing to 3.6 min.", "Our DFT code, r²SCAN+rVV10 single point with band energies (20 atoms, 3×3×3 k-mesh, bands at 1 k-point): 6 s on 4 vCPUs (AMD EPYC).", "BoltzTraP2, band interpolation and Boltzmann transport (20 atoms, 8 bands, 520 irreducible k-points): 10 s on 4 vCPUs (AMD EPYC).", "Together these used 58 vCPU-minutes."]}}